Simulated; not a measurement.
{"formula": "CsRbPbS2", "space_group": "C2/m", "property": "band gap", "method": {"name": "HSE06, without phonons or spin–orbit coupling, but for the values that name the coupling", "program": "dft", "known_error": "In our tests on 150 semiconductors to which it gave 1 to 4 eV, HSE06 missed the measured gap by 0.3 eV on average, and was up to about 1 eV too narrow in ionic ones."}, "notes": ["HSE06's band edges were sought on its k-mesh, at points where the ground state's bands lie at or near their edges, and where its own levels pointed to a narrower gap. So a place that symmetry doesn't fix is usually taken from those bands, and is only rough.", "The change that spin–orbit coupling makes to the gap is from HSE06 made self-consistent with it.", "In our tests on 16 gaps under 4 eV, HSE06 with the coupling was 0.2 eV narrower than measured on average, and it can be 1 eV narrower in an ionic crystal.", "Coordinates of k are in the reciprocal axes of the conventional cell."], "structure": {"cell": {"a": 16.801, "b": 4.423, "c": 11.296, "beta": 102.09}, "sites": [["Cs", "4i", 0.1298, 0, 0.1194], ["Rb", "4i", 0.1627, 0, 0.5684], ["Pb", "4i", 0.4901, 0, 0.3305], ["S", "4i", 0.0594, 0, 0.8097], ["S", "4i", 0.3555, 0, 0.652]], "relaxed_in": "r²SCAN+rVV10", "starting_structure": "a calculated one from the Alexandria database"}, "values": {"band_gap_eV": 1.58, "gap_type": "indirect", "valence_top_at": "near k = (1, 0.2, 0)", "conduction_bottom_at": "zone-boundary point k = (1, 0, −0.5)", "least_direct_gap_eV": 1.89, "least_direct_gap_at": "near k = (1, 0, −0.22)", "band_gap_with_spin_orbit_eV": 1.53, "least_direct_gap_with_spin_orbit_eV": 1.84}, "ground_state": {"method": "r²SCAN+rVV10", "program": "dft", "energy_above_hull_meV_per_atom": 79, "band_gap_eV": 1.21, "band_gap_with_spin_orbit_eV": 1.17, "magnetic_order": "none"}, "run_times": {"this_property": ["HSE06 single point with band energies (10 atoms, 48 k-points, bands at 2 k-points): 26 s on 32 vCPUs (Intel Xeon).", "HSE06 single point with band energies (10 atoms, 10 k-points, bands at 1 k-point): 16 s on 16 vCPUs (Intel Xeon).", "HSE06+SOC single point with band energies (10 atoms, 10 k-points, bands at 1 k-point): 54 s on 16 vCPUs (Intel Xeon).", "Together these used 33 vCPU-minutes."]}}